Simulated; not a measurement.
{"formula": "NbS2Cl2", "space_group": "C2/m", "property": "the gap in a hybrid whose exact exchange follows the crystal's screening at every distance", "method": {"name": "a range-separated dielectric-dependent hybrid, starting from the crystal as relaxed in r²SCAN+rVV10", "program": "dft", "run_in": "DD-RSH-CAM with spin–orbit coupling", "in_general": "DD-RSH-CAM (Chen et al., 2018, Phys. Rev. Materials 2, 073803) has full exact exchange at short range, and at long range a share 1/ε∞, by r²SCAN. Elements beyond Ni bring spin–orbit coupling, except beside some lanthanides. Zero-point motion is omitted. On 37 semiconductors without O or Cu, at measured cells, its mean error was 0.16 eV, and plain HSE06's 0.22. Many oxides' gaps are 0.5 to 1 eV too wide. The DFT code gives the permittivity, the screening and the levels. Our own scripts fit the range, and find the band edges, taking levels between the k-mesh's points from a like hybrid of shorter range.", "caveats": ["Where a band edge is made of d levels whose shell isn't full, DD-RSH-CAM's gap can be far too wide: by 1 to 3 eV in the monoxides from MnO to NiO (Liu et al., 2020, J. Phys.: Condens. Matter 32, 015502). In our tests it is 0.7 eV too wide in TiO₂, whose shell is empty, and in LiCoO₂, whose cobalt has no moment, it is 6.5 eV where HSE06 gives 4.2."]}, "notes": ["Where a band edge is made of d levels whose shell isn't full, DD-RSH-CAM's gap can be far too wide: by 1 to 3 eV in the monoxides from MnO to NiO (Liu et al., 2020, J. Phys.: Condens. Matter 32, 015502). In our tests it is 0.7 eV too wide in TiO₂, whose shell is empty, and in LiCoO₂, whose cobalt has no moment, it is 6.5 eV where HSE06 gives 4.2."], "values": {"band_gap_by_DD-RSH-CAM_in_eV": 3.05, "excess_of_the_least_direct_gap_over_the_band_gap_by_DD-RSH-CAM_in_eV": 0, "electronic_permittivity_by_r²SCAN": 5.14, "inverse_range_of_the_screening_in_Å⁻¹": 1.32}, "structure": {"cell": {"a": 6.258, "b": 11.107, "c": 6.666, "beta": 110.84}, "sites": [["Nb", "4g", 0, 0.129, 0], ["S", "4i", 0.1513, 0, 0.326], ["S", "4i", 0.3448, 0, 0.1413], ["Cl", "8j", 0.2235, 0.2075, 0.769]], "relaxed_in": "r²SCAN+rVV10", "starting_structure": "a measured one from the Crystallography Open Database"}, "notes_on_the_results": {"notes": ["The DFT code calculated the crystal as relaxed in r²SCAN+rVV10, with no atom moved, and made its orbitals self-consistent in the dielectric-dependent hybrid DD-RSH-CAM. Here its share of exact exchange falls from 100% at short range to 19.5% at long range, and the rest is PBE's. The share is half way down when two electrons are 0.36 Å apart.", "The share at long range is the inverse of the electronic permittivity, which by perturbation theory in r²SCAN is 5.14, the mean of the principal values 4.11, 5.34 and 5.97.", "The inverse range, μ = 1.32 Å⁻¹, is fitted to the screening, as calculated at 918 wavevectors in the random-phase approximation on r²SCAN's bands.", "Band gap in DD-RSH-CAM, with spin–orbit coupling: 3.05 eV, direct, at the zone-boundary point k = (0, 1, 0.5). Without the coupling the band gap is 3.06 eV. Here k is in the reciprocal axes of the conventional cell."]}, "run_times": {"this_calculation": ["r²SCAN DFPT permittivity and Born charges with their ground state (10 atoms, 80 k-points, 80-point k-mesh for the density and further k-points of its own for the field's response): 7 s on 16 vCPUs (AMD EPYC).", "RPA@r²SCAN dielectric matrix at one q-point with its ground state (10 atoms, 3 k-points, 903 empty bands, 150 eV screening cutoff): 14 s on 16 vCPUs (Intel Xeon).", "DD-RSH-CAM single point (10 atoms, 45 k-points): 35 s on 16 vCPUs (AMD EPYC).", "DD-RSH-CAM's screened stand-in single point with band energies (10 atoms, 45 k-points, bands at 5 k-points): 1.9 min on 16 vCPUs (Intel Xeon).", "r²SCAN+SOC single point with band energies (10 atoms, 40 k-points, with a search for the band edges over many further k-points): 10 s on 16 vCPUs (Intel Xeon).", "DD-RSH-CAM+SOC single point (10 atoms, 45 k-points): 3.4 min on 16 vCPUs (AMD EPYC).", "DD-RSH-CAM's screened stand-in+SOC single point with band energies (10 atoms, 45 k-points, bands at 1 k-point): 3.7 min on 16 vCPUs (AMD EPYC).", "Together these used 2.7 vCPU-hours."]}}